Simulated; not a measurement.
{"formula": "Ti3Se4", "space_group": "C2/m", "property": "magnetic moments under pressure", "method": {"name": "r²SCAN, from cells of slightly less and more volume with the shape and atoms relaxed, at 0 K", "program": "dft", "known_error": "In our tests of r²SCAN on three strongly magnetic metals, the net moment's fall with pressure was within 12% of the measured one in two of them, but three times too small in YFe₂, and in 29 crystals whose d ln m/d ln V was 1 or more, another meta-GGA found no magnetic order in half, and typically differed by a factor of two in the rest."}, "notes": ["The remaining notes are on the crystal's structure and ground state.", "A real form can lie above another if it is made at high pressure or temperature. DFT can also misrank two forms, as r²SCAN puts rutile above anatase, and hcp Co above bcc.", "Without a U, r²SCAN can turn an insulating sulfide or selenide with moments into a metal, as r²SCAN did GaV₄S₈ in our tests, though most such metals had no gap in HSE06 either.", "r²SCAN can give a metal moments that are too large, or that the real one lacks, and can choose the wrong order."], "caution": "Some of these results are doubtful; see the notes after them.", "structure": {"cell": {"a": 13.639, "b": 3.615, "c": 6.459, "beta": 117.57}, "sites": [["Ti", "2a", 0, 0, 0], ["Ti", "4i", 0.2523, 0, 0.2944], ["Se", "4i", 0.1133, 0, 0.4523], ["Se", "4i", 0.3656, 0, 0.0291]], "relaxed_in": "r²SCAN", "starting_structure": "a calculated one from the Materials Project"}, "values": {"log_moment_slope_with_log_volume": 1.87, "hydrostatic_bulk_modulus_GPa": 68.3}, "ground_state": {"method": "r²SCAN", "program": "dft", "energy_above_hull_meV_per_atom": 10, "magnetic_order": "antiferromagnetic", "kind_of_order_is_decided_in_this_method": false}, "notes_on_the_results": {"notes": ["With 2% less and more volume (steps of 0.02 in ln V), and the shape and atoms relaxed, in the same magnetic order, the pressure changes by +1.42 and −1.31 GPa, which is a bulk modulus of 68.3 GPa. Each 1% of volume changes a by 0.35%, b by 0.30% and c by 0.38%, and the angles too.", "The integral of the spin density's size, which is 0.45 μB per atom, changes by −4.41% when squeezed and by +3.07% when stretched, so d ln m/d ln V is 1.87.", "Its elastic constants didn't settle whether the structure is mechanically stable, and these results are for it with its symmetry kept.", "The remaining notes are on the crystal's structure and ground state.", "The crystal lies 10 meV per atom above another structure of this formula, one from the Materials Project in space group P6_3/m.", "The magnetic order is undecided, since the lowest states are too close to rank with confidence."]}, "run_times": {"this_property": ["r²SCAN relaxation in a fixed cell, 9 runs (14 atoms, 400 k-points, spin-polarised): from 65 s (2 steps) to 6.8 min (5 steps) on 16 vCPUs (AMD EPYC), summing to 27 min."]}}